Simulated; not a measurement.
{"formula": "ThCd2Pb", "space_group": "P4/mmm", "property": "plasma frequency and Fermi velocity", "method": {"name": "r²SCAN", "program": "The DFT code and BoltzTraP2 26.3.1", "known_error": "In our tests on 28 metals, its plasma frequencies missed the measured ones by 13% in the median and were mostly too high, most of all in the magnets Fe and FeSn, at 1.7 and 2.6 times the measured."}, "notes": ["BoltzTraP2 interpolated the bands from 8265 irreducible k-points. The sums over the Fermi surface are at 300 K, without spin–orbit coupling. The plasma frequency is Drude's, unscreened. All electrons are taken to have one mean free path λ, which isn't calculated. Correlations that make electrons heavier are left out."], "values": {"plasma_frequency_eV": 5.09, "rms_fermi_velocity_1e5_m_per_s": 7.21, "resistivity_times_mean_free_path_1e-16_ohm_m2": 14.5, "lowest_plasma_frequency_eV": 4.99, "highest_plasma_frequency_eV": 5.13, "resistivity_times_mean_free_path_along_best_axis_1e-16_ohm_m2": 13.8, "resistivity_times_mean_free_path_along_worst_axis_1e-16_ohm_m2": 16.2}, "structure": {"cell": {"a": 4.631, "c": 4.973}, "sites": [["Th", "1a", 0, 0, 0], ["Cd", "2e", 0, 0.5, 0.5], ["Pb", "1c", 0.5, 0.5, 0]], "relaxed_in": "r²SCAN", "starting_structure": "a calculated one from the Open Quantum Materials Database"}, "ground_state": {"method": "r²SCAN", "program": "dft", "energy_above_hull_meV_per_atom": 15, "magnetic_order": "none"}, "notes_on_the_results": {"notes": ["The plasma frequency is 5.13 eV in the ab plane and 4.99 along c, with a root mean square of 5.09. On their own k-mesh, these sums have 0.51 states per eV and atom at the Fermi level.", "The resistivity times λ is 13.8 × 10⁻¹⁶ Ω m² in the ab plane and 16.2 along c, with a harmonic mean of 14.5."]}, "run_times": {"this_property": ["r²SCAN single point with band energies, 8 runs (4 atoms, 392 k-points): from 6 s (bands at 80 k-points) to 10 s (bands at 320 k-points) on 4 vCPUs (AMD EPYC), summing to 66 s.", "r²SCAN single point with band energies, 5 runs (4 atoms, 392 k-points): from 10 s (bands at 2,755 k-points) to 20 s (bands at 3,045 k-points) on 16 vCPUs, summing to 73 s.", "BoltzTraP2, band interpolation and Boltzmann transport, 5 runs (4 atoms): from 7 s (4 bands, 80 irreducible k-points) to 73 s (5 bands, 3,045 irreducible k-points) on 4 vCPUs (AMD EPYC), summing to 1.9 min.", "BoltzTraP2, band interpolation and Boltzmann transport (4 atoms, 5 bands, 8,265 irreducible k-points): 6.1 min on 32 vCPUs (AMD EPYC).", "Together these used 3.8 vCPU-hours."]}}